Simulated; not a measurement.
{"formula": "CePm2Sm3N6", "space_group": "C2/m", "property": "magnetic ground state among collinear orders", "method": {"name": "r²SCAN", "program": "our DFT code", "known_error": "On compounds of Ce, Yb and the actinides in our tests, it told rightly whether a magnet has a net moment or is an antiferromagnet in 29 of 41, and gave moments to 30 of 43 that have no magnetic order. Its competing phases and elements may have used any of our builds. Put on one zero, their energies agreed within 0.13 meV per atom in nine of ten, but about one magnetic run in fifty ended in another state."}, "notes": ["The moments are spins alone, and a site's is that within a sphere whose radius is about 0.4 of its atom's shortest bond.", "Pm and Sm are calculated as trivalent, with their 4f electrons held in the core, so those moments and levels are left out. Their PAW files are pslibrary's, regenerated with an added f projector that was set by agreement with VASP.", "r²SCAN leaves the 4f electron of trivalent Ce at the Fermi level, which can make an insulator a metal. A partly filled 4f shell has several states in r²SCAN, and a calculation can end in one that is up to 0.1 eV per atom above the lowest.", "The moment on Ce is the spin alone, without the orbital moment, which opposes the spin and is usually larger."], "caution": "Some of these results are doubtful; see the notes after them.", "values": {"magnetic_order_without_the_4f_moments_of_Pm_and_Sm": "antiferromagnetic", "kind_of_order_is_decided_in_this_method": false, "net_moment_without_the_4f_moments_of_Pm_and_Sm_μB_per_formula_unit": 0.0, "site_moments_without_the_4f_moments_of_Pm_and_Sm_μB": {"Ce": [0.36, -0.36]}, "list_of_orders": [{"order": "parallel spins (0.2 μB on Ce)", "energy_meV_per_magnetic_atom": -5.1}, {"order": "no moments", "energy_meV_per_magnetic_atom": 0}]}, "structure": {"cell": {"a": 15.594, "b": 3.585, "c": 7.17, "beta": 103.29}, "sites": [["Ce", "2a", 0, 0, 0], ["Pm", "4i", 0.3328, 0, 0.6654], ["Sm", "2c", 0, 0, 0.5], ["Sm", "4i", 0.333, 0, 0.1673], ["N", "4i", 0.1633, 0, 0.0795], ["N", "4i", 0.1659, 0, 0.5848], ["N", "4i", 0.499, 0, 0.244]], "relaxed_in": "r²SCAN", "starting_structure": "a calculated one from the Alexandria database"}, "ground_state": {"method": "r²SCAN", "program": "our DFT code", "energy_above_hull_meV_per_atom": 2}, "notes_on_the_results": {"notes": ["By their coarse meshes of k-points, the list's energies can be several meV off.", "The magnetic order is undecided, since the lowest states are too close to rank with confidence. One of them has a net moment of 0.4 μB per formula unit, and the values are for another. Spins are parallel out to 3.58 Å, and opposed in half of the Ce–Ce pairs at 7.17 Å and in all at 8.00 Å. Only some starts reach its moments, and DFT often gives such a metal moments that the real one lacks, so this one's may not be real. In the real crystal, ordered 4f spins can induce such weak moments, and set their order.", "No state is clearly lower than this one, of those found from nine collinear starts. The list's distances and energies, per Ce, are from rougher runs with fewer k-points, on the structure relaxed from parallel spins. With the two compared states relaxed and with the full k-points, this state lies 0.7 meV per Ce above parallel spins. That is so slight that the simpler state is shown by convention."]}}